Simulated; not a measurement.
{"series": "Guests making the same hops into vacancies of amorphous Mo₂C, in which only the guest changes", "guest": "Li", "host": "amorphous Mo₂C", "what": "One Li atom on a site of Mo, hopping into a vacancy of that site's element beside it. A real glass needn't diffuse by vacancies, which can close up, above all when it's warm.", "method": "Plane-wave PAW DFT in our DFT code, in neutral cells at the host's own lattice, with a Gaussian smearing of 0.1 eV and no vibrational terms. r²SCAN relaxed the atoms to about 0.025 eV/Å, and ran climbing-image elastic bands to 0.06, at the one k-point (¼, ¼, ¼) and without the program's default test that a top has only one unstable direction. Its energies are single points with a search for lower electronic states, on a shifted 2×2×2 mesh, with a smooth cutoff centred on 510 eV, and are extrapolated to no smearing. PBEsol and RPBE have the same structures, scaled to the host's volume in that functional, with no relaxation or search of their own, so a very low barrier can come out negative. They start from r²SCAN's state, or for a foreign guest from V to Ni afresh, with a moment on it.", "search": "The learned potential PET-MAD-S 1.6 tried 24 random vacancies, each with up to three of its nearest like atoms. 24 stayed open at both ends of a hop with a barrier, and each took its easiest such hop. r²SCAN ran 12 of them for the host's own atom, and these are among those that it confirmed. So they aren't a fair sample of all its sites, and probably favour that atom over a guest. A guest starts from that atom's band. The potential also relaxed three bowed paths for it, and r²SCAN ran the lowest that went another way, if that was about as low. Other neighbours' hops, and the vacancy's way back round the guest, weren't tried.", "definitions": "The substitution energy is that of exchanging a host atom for the guest, with both elements as reservoirs. It and the binding count from any lower state to which the host relaxed once its atom was put back (host_settled_by_eV). A vacancy's formation energy is against its own element too. The binding is positive where the guest makes the vacancy cheaper to form. The barrier is the path's top over its start. The activation over the host's own atom is the guest's barrier, less that atom's on the same hop and less the binding. An element's reference is its crystal, relaxed in each functional: body-centred cubic Li; body-centred cubic Mo. A rate is (kT/h) exp(−barrier/kT), with that prefactor assumed, for a guest that is already at the start. It ignores the hop back, and so is no rate of diffusion. Neighbours lie within 0.45 Å of the sum of the two covalent radii. Charges and volumes are Bader's, and are null where the program warned of unstable basins at or beside the guest, and for Be, whose charges proved erratic. Moments are Hirshfeld's, and in a host that is otherwise no magnet a small one on the cell alone may be an artefact. atoms_near lists those within 3.6 Å of the guest, by their x, y and z from it in Å. band is at the one k-point, and gives each image's distance of the guest from its start in Å, and its energy in eV. Of the other bands, an unfinished one was usually stopped as too high, so its top is no saddle, and one to no well ends under 0.05 eV below its top. band's_warnings are the program's own codes. estimated_change_at_a_relaxed_volume_eV comes from the pressures and the bulk modulus, and isn't included in any value.", "lab_check": "This sort of host hasn't been checked. In metallic glasses, changes between guests in the main method's mean activation over the host's own atom missed those in measured activation energies of diffusion by 105% of their size.", "known_errors": "Sites differ, and one guest's barriers in one host scatter by a median 60% of their mean. A missed path leaves a barrier too high. Twice as many bowed paths from another seed moved 48 barriers by a mean of 0.000 eV (0.0% of their mean size). Going from the one k-point to the mesh moved 1309 barriers of voids and vacancies by a mean of 0.05 eV (5% of their mean size), and a 3×3×3 mesh then moved 16 voids' barriers by a mean of 0.02 eV (1% of their mean size). VASP's r²SCAN, on the same structures, differed from 23 barriers by a mean of 0.005 eV (0.5% of their mean size). The test of a top's order left 13 voids' barriers unchanged, 12 of them in metallic glasses. Three more, in trial cells of nitrides, gave no comparison, as the repeat found a lower start. No larger cell was tried.", "the_host": {"cells": "3 periodic cells with no surface, chosen from four or five for a low energy and no strong Bragg peak, though so small a cell can be partly ordered or demixed. Learned potentials quenched them from the melt (NEP89, under 1 GPa, at about 40 and 200 K/ps). The learned PET-MAD-S 1.6 annealed each briefly and kept whichever of 470 or more local disturbances, swaps of unlike atoms among them, lowered it, and r²SCAN relaxed it to about zero stress. Such a glass can still settle further, and a deposited film can be more porous, less pure or crystalline.", "atoms_in_a_cell": {"C": 36, "Mo": 72}, "in_r²SCAN_without_spin": {"density_g_cm3": 9.02, "one_cell's_rough_bulk_modulus_GPa": 280, "states_at_the_Fermi_level_per_eV_and_atom": 0.53, "mean_Bader_charges_e": {"C": -1.48, "Mo": 0.74}}}, "over_the_hops": {"on_Mo_sites": {"substitution_energy_eV": {"count": 4, "mean": {"r²SCAN": 0.45, "PBEsol": 0.61, "RPBE": 0.47}, "r²SCAN's_range": [-0.1, 0.9], "r²SCAN's_standard_error": 0.21, "methods'_agreement_beyond_0.05_eV": {"on_each_member's_sign": {"agree": 3, "disagree": 0, "too_close_to_tell": 1}, "on_each_pair's_order": {"agree": 6, "disagree": 0}}}, "binding_to_the_vacancy_eV": {"count": 1, "mean": {"r²SCAN": 0.4, "PBEsol": 0.38, "RPBE": 0.36}, "methods'_agreement_beyond_0.05_eV": {"on_each_member's_sign": {"agree": 1, "disagree": 0}}}, "barrier_eV": {"count": 1, "mean": {"r²SCAN": 0.11, "PBEsol": 0.11, "RPBE": 0.11}, "methods'_agreement_beyond_0.05_eV": {"on_each_member's_sign": {"agree": 1, "disagree": 0}}}, "activation_over_the_host's_own_atom_eV": {"count": 1, "mean": {"r²SCAN": -1.14, "PBEsol": -0.95, "RPBE": -1.02}, "methods'_agreement_beyond_0.05_eV": {"on_each_member's_sign": {"agree": 1, "disagree": 0}}}}}, "hops": [{"hop": 1, "cell": 1, "between_sites_of": "Mo", "no_barrier": "From both sites the guest relaxed to within 1 Å of one place, so it makes no hop between them.", "no_binding": "The guest's places with and without the vacancy are 2.2 Å apart, so the difference between two sites would count as binding.", "doubts": ["At the start, the guest lies over 1 Å from its place in the hop of the host's own atom."], "substitution_energy_eV": {"r²SCAN": 0.56, "PBEsol": 0.63, "RPBE": 0.55}, "barrier_of_the_host's_own_atom_eV": {"r²SCAN": 0.32, "PBEsol": 0.25, "RPBE": 0.34}, "vacancy's_formation_energy_with_no_guest_eV": {"r²SCAN": 1.56, "PBEsol": 1.97, "RPBE": 1.5}, "in_r²SCAN": {"with_no_vacancy": {"distance_from_the_site_Å": 0.4, "neighbours": {"C": {"count": 1, "shortest_Å": 2.13, "mean_Å": 2.13}, "Mo": {"count": 10, "shortest_Å": 2.5, "mean_Å": 2.78}}, "charge_e": 0.81, "volume_Å³": 2.8, "moment_μB": 0.0}, "at_the_start": {"neighbours": {"C": {"count": 3, "shortest_Å": 2.17, "mean_Å": 2.27}, "Mo": {"count": 9, "shortest_Å": 2.78, "mean_Å": 3.05}}, "charge_e": 0.87, "volume_Å³": 3.4, "moment_μB": 0.0, "atoms_near": "C -0.44 1.27 -1.71; C 1.93 -0.56 0.91; C -1.91 1.17 1.00; Mo 0.79 2.57 -0.72; Mo -1.49 -2.29 0.93; Mo 1.09 0.26 -2.80; Mo 2.18 1.52 1.45; Mo -0.51 2.33 1.95; Mo 1.05 -0.30 2.92; Mo 2.96 0.61 -0.83; Mo -2.02 2.37 -0.65; Mo -1.76 -0.11 2.65; Mo -1.94 0.32 -2.65; C -0.27 -1.97 2.66; C -1.22 -2.90 -1.15; Mo -3.41 -0.14 0.42; Mo 1.55 -2.71 1.59; Mo -0.48 -2.02 -2.88"}}}, {"hop": 2, "cell": 1, "between_sites_of": "Mo", "no_barrier": "The guest hardly rests at its start, as its path rises by under 0.05 eV, on the band or in the single points.", "no_binding": "The pair falls from its start with hardly any barrier, so that is no resting place.", "substitution_energy_eV": {"r²SCAN": 0.9, "PBEsol": 1.19, "RPBE": 0.94}, "barrier_of_the_host's_own_atom_eV": {"r²SCAN": 1.57, "PBEsol": 1.57, "RPBE": 1.57}, "vacancy's_formation_energy_with_no_guest_eV": {"r²SCAN": 2.3, "PBEsol": 2.8, "RPBE": 2.22}, "in_r²SCAN": {"with_no_vacancy": {"distance_from_the_site_Å": 0.0, "neighbours": {"C": {"count": 4, "shortest_Å": 2.11, "mean_Å": 2.24}, "Mo": {"count": 10, "shortest_Å": 2.73, "mean_Å": 2.89}}, "charge_e": 0.85, "volume_Å³": 2.9, "moment_μB": 0.0}, "at_the_start": {"neighbours": {"C": {"count": 3, "shortest_Å": 2.1, "mean_Å": 2.25}, "Mo": {"count": 8, "shortest_Å": 2.77, "mean_Å": 2.91}}, "charge_e": 0.86, "volume_Å³": 3.2, "moment_μB": 0.0, "atoms_near": "C -1.69 1.23 -0.20; C 1.66 -0.51 1.51; C -0.55 -1.12 -1.99; C -1.10 -0.32 2.35; Mo -1.23 1.84 1.67; Mo -0.87 -2.59 -0.48; Mo -2.36 -0.25 -1.47; Mo 2.83 0.23 -0.05; Mo 1.26 2.48 0.87; Mo 1.76 -2.42 0.40; Mo 1.56 -1.49 -2.16; Mo -2.86 -0.26 1.17; C 2.29 2.09 -0.84; Mo 0.66 0.83 3.20; Mo 0.64 -1.78 2.93; C -0.02 -3.28 1.46"}}}, {"hop": 3, "cell": 2, "between_sites_of": "Mo", "barrier_eV": {"r²SCAN": 0.11, "PBEsol": 0.11, "RPBE": 0.11}, "end_over_start_eV": {"r²SCAN": -0.65, "PBEsol": -0.62, "RPBE": -0.58}, "substitution_energy_eV": {"r²SCAN": -0.1, "PBEsol": 0.05, "RPBE": -0.06}, "binding_to_the_vacancy_eV": {"r²SCAN": 0.4, "PBEsol": 0.38, "RPBE": 0.36}, "activation_over_the_host's_own_atom_eV": {"r²SCAN": -1.14, "PBEsol": -0.95, "RPBE": -1.02}, "barrier_of_the_host's_own_atom_eV": {"r²SCAN": 0.85, "PBEsol": 0.68, "RPBE": 0.78}, "vacancy's_formation_energy_with_no_guest_eV": {"r²SCAN": 2.46, "PBEsol": 2.88, "RPBE": 2.36}, "log10_of_the_hop's_rate_per_s": {"100 °C": {"r²SCAN": 11.4, "PBEsol": 11.4, "RPBE": 11.3, "spread": 0.1}, "400 °C": {"r²SCAN": 12.3, "PBEsol": 12.3, "RPBE": 12.3, "spread": 0.0}}, "in_r²SCAN": {"with_no_vacancy": {"distance_from_the_site_Å": 0.0, "neighbours": {"C": {"count": 2, "shortest_Å": 2.09, "mean_Å": 2.2}, "Mo": {"count": 10, "shortest_Å": 2.55, "mean_Å": 2.83}}, "charge_e": 0.83, "volume_Å³": 2.9, "moment_μB": 0.0}, "at_the_start": {"neighbours": {"C": {"count": 2, "shortest_Å": 2.14, "mean_Å": 2.27}, "Mo": {"count": 9, "shortest_Å": 2.59, "mean_Å": 2.88}}, "charge_e": 0.84, "volume_Å³": 3.3, "moment_μB": 0.0, "atoms_near": "C 2.12 0.27 0.16; C -0.45 0.07 2.35; Mo -2.48 -0.11 0.73; Mo 1.57 -0.59 2.14; Mo 1.99 -1.88 -0.19; Mo -0.05 2.50 -1.36; Mo 1.94 -0.06 -2.15; C 0.13 1.01 -2.79; Mo 1.63 2.07 1.38; Mo -1.10 -2.00 1.91; Mo -1.91 0.41 -2.27; Mo -0.96 2.18 2.11; C -2.97 -0.92 -1.06; C 0.12 3.34 0.67"}, "at_the_top": {"neighbours": {"C": {"count": 1, "shortest_Å": 2.46, "mean_Å": 2.46}, "Mo": {"count": 7, "shortest_Å": 2.59, "mean_Å": 2.86}}, "charge_e": 0.86, "volume_Å³": 3.5, "moment_μB": 0.0, "atoms_near": "C 2.22 0.84 0.63; Mo 2.20 -1.32 0.34; Mo -2.26 0.51 1.26; C 0.28 1.57 -2.24; Mo -1.81 1.06 -1.79; Mo 2.15 0.51 -1.68; C -2.75 -0.30 -0.54; C -0.38 0.63 2.89; Mo -1.00 -1.46 2.46; Mo 1.62 0.01 2.61; Mo 0.09 3.04 -0.80; C -1.48 -0.71 -2.91; Mo 0.29 -3.40 0.35; C -0.28 -3.07 -1.64"}, "moving_most_across_the_top": "the guest", "at_the_end": {"neighbours": {"C": {"count": 3, "shortest_Å": 2.12, "mean_Å": 2.19}, "Mo": {"count": 9, "shortest_Å": 2.73, "mean_Å": 3.01}}, "charge_e": 0.86, "volume_Å³": 3.3, "moment_μB": 0.0}, "jump_Å": 2.46, "neighbours_left_behind": 8, "other_atoms_that_moved_over_1_Å": [], "band": [[0.0, 0.0], [0.2, 0.02], [0.5, 0.07], [0.8, 0.09], [1.0, 0.08], [1.5, -0.13], [1.9, -0.39], [2.2, -0.59], [2.5, -0.66]], "moved_with_spin": false, "rise_in_the_cell's_pressure_from_start_to_top_GPa": -0.07, "estimated_change_at_a_relaxed_volume_eV": {"barrier": 0.0}}}, {"hop": 4, "cell": 3, "between_sites_of": "Mo", "no_barrier": "The guest hardly rests at its start, as its path rises by under 0.05 eV, on the band or in the single points.", "no_binding": "The pair falls from its start with hardly any barrier, so that is no resting place.", "substitution_energy_eV": {"r²SCAN": 0.42, "PBEsol": 0.56, "RPBE": 0.44}, "barrier_of_the_host's_own_atom_eV": {"r²SCAN": 0.75, "PBEsol": 0.71, "RPBE": 0.61}, "vacancy's_formation_energy_with_no_guest_eV": {"r²SCAN": 1.33, "PBEsol": 1.71, "RPBE": 1.27}, "in_r²SCAN": {"with_no_vacancy": {"distance_from_the_site_Å": 0.1, "neighbours": {"C": {"count": 2, "shortest_Å": 2.22, "mean_Å": 2.29}, "Mo": {"count": 10, "shortest_Å": 2.54, "mean_Å": 2.82}}, "charge_e": 0.83, "volume_Å³": 2.8, "moment_μB": 0.0}, "at_the_start": {"neighbours": {"C": {"count": 2, "shortest_Å": 2.11, "mean_Å": 2.11}, "Mo": {"count": 7, "shortest_Å": 2.59, "mean_Å": 2.8}}, "charge_e": 0.84, "volume_Å³": 3.0, "moment_μB": 0.0, "atoms_near": "C -1.06 0.21 1.81; C 1.01 1.85 -0.22; Mo 1.25 -2.27 0.17; Mo -2.59 0.11 0.36; Mo 2.56 0.28 -0.60; Mo -0.61 1.97 -1.71; C 1.88 -1.27 -1.67; Mo -1.07 -1.82 1.93; Mo -1.00 2.27 1.83; Mo -1.56 -0.39 -2.69; Mo -1.78 -2.59 -0.91; Mo 1.38 0.14 -3.21; C -2.85 -1.92 0.82; Mo 0.45 -2.48 -2.49"}}}], "run_times": ["r²SCAN relaxations and elastic bands in our DFT code, for a hop into a vacancy, 4 runs (107 atoms): 26 to 34 s each on one H200.", "searches for lower electronic states, and single points in r²SCAN, PBEsol and RPBE, in our DFT code, 5 runs (107 to 108 atoms): 27 to 96 s each on one H200.", "a search for paths on the learned potential PET-MAD-S 1.6, 4 runs (107 atoms): 40 to 378 s each on 4 vCPUs (Intel Xeon).", "r²SCAN relaxations and elastic bands in our DFT code, for a hop into a vacancy, 4 runs (107 atoms): 19 to 28 s each on one H100.", "searches for lower electronic states, and single points in r²SCAN, PBEsol and RPBE, in our DFT code, 10 runs (107 to 108 atoms): 27 to 84 s each on one H100.", "r²SCAN relaxations in our DFT code, of a guest on the host's site, 4 runs (108 atoms): 115 to 178 s each on 8 vCPUs (AMD EPYC 9755).", "r²SCAN relaxation of an element's crystal in our DFT code, 2 runs (1 atoms): 8 to 9 s each on 8 vCPUs (AMD EPYC).", "PBEsol relaxation of an element's crystal in our DFT code, 2 runs (1 atoms): 7 s each on 8 vCPUs (AMD EPYC).", "RPBE relaxation of an element's crystal in our DFT code, 2 runs (1 atoms): 6 s each on 8 vCPUs (AMD EPYC)."]}